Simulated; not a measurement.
{"formula": "NaMgMnBr5", "space_group": "C2/c", "property": "electric field gradients and quadrupole couplings", "method": {"name": "r²SCAN+U+rVV10 (U = 1.7 eV on Mn)", "program": "dft", "known_error": "In our tests on 74 crystals, none a known magnet or with a U, 83 quadrupole couplings lay typically 10% from the measured ones, but small ones can be far off, and in four salts with nearly degenerate d orbitals Fe's Mössbauer splittings were mostly 1.6 to 3 times too large."}, "notes": ["The gradients are for atoms at rest. Vzz is the tensor's principal value of largest size. A coupling is the size of eQVzz/h, for the isotope's tabulated quadrupole moment Q (Stone, IAEA, INDC(NDS)-0833, 2021). A site's number counts its element's sites in the structure's order.", "The gradients are those of the magnetic state, whose order, uneven filling of the orbitals or slight distortion can give a site a gradient or an asymmetry that the structure's symmetry forbids. Where it makes a site's atoms differ, the largest is given. An NQR line leaves out the hyperfine field of that order, which would split it.", "The remaining notes are on the crystal's structure and ground state.", "In our tests on five chlorides and bromides, the gap in r²SCAN with a U was up to 1.5 eV too narrow.", "r²SCAN+U+rVV10 can choose the wrong magnetic order, or give one to a crystal that really has none."], "caution": "Some of these results are doubtful; see the notes after them.", "values": {"sites": {"Na": {"Vzz_1e21_V_per_m2": 0.89, "asymmetry": 0.73, "isotope": "23Na", "quadrupole_coupling_size_MHz": 2.23, "highest_NQR_line_MHz": 1.21}, "Mg": {"Vzz_1e21_V_per_m2": -0.62, "asymmetry": 0.95, "isotope": "25Mg", "quadrupole_coupling_size_MHz": 3.0, "highest_NQR_line_MHz": 0.799}, "Mn": {"Vzz_1e21_V_per_m2": 1.52, "asymmetry": 0.45, "isotope": "55Mn", "quadrupole_coupling_size_MHz": 12.1, "highest_NQR_line_MHz": 3.51}, "Br1": {"Vzz_1e21_V_per_m2": 15.8, "asymmetry": 0.93, "Vzz_axis": "at 24° to its shortest bond (to Mg)", "isotope": "79Br", "quadrupole_coupling_size_MHz": 118, "highest_NQR_line_MHz": 67.0}, "Br2": {"Vzz_1e21_V_per_m2": 13.6, "asymmetry": 0.89, "Vzz_axis": "at 19° to its shortest bond (to Mn)", "isotope": "79Br", "quadrupole_coupling_size_MHz": 101, "highest_NQR_line_MHz": 57.1}, "Br3": {"Vzz_1e21_V_per_m2": 14.1, "asymmetry": 0.33, "Vzz_axis": "at 19° to its shortest bond (to Mn)", "isotope": "79Br", "quadrupole_coupling_size_MHz": 105, "highest_NQR_line_MHz": 53.6}}}, "structure": {"cell": {"a": 8.69, "b": 11.89, "c": 9.661, "beta": 111.91}, "sites": [["Na", "4e", 0, 0.3479, 0.25], ["Mg", "4a", 0, 0, 0], ["Mn", "4e", 0, 0.686, 0.25], ["Br", "4e", 0, 0.0901, 0.25], ["Br", "8f", 0.1427, 0.193, 0.6242], ["Br", "8f", 0.1835, 0.4367, 0.9566]], "relaxed_in": "r²SCAN+U+rVV10 (U = 1.7 eV on Mn)", "starting_structure": "a calculated one from the Alexandria database"}, "ground_state": {"method": "r²SCAN+U+rVV10", "program": "dft", "energy_above_hull_meV_per_atom": 86, "magnetic_order": "antiferromagnetic"}, "notes_on_the_results": {"notes": ["By Löwdin's projections, Br1's p orbital along the axis of Vzz holds 1.85 electrons, and the two across it 1.95 each on average; Br2's p orbital along the axis of Vzz holds 1.82 electrons, and the two across it 1.93 each on average; Br3's p orbital along the axis of Vzz holds 1.81 electrons, and the two across it 1.93 each on average. These counts move charge from anions to cations, so they compare only between sites with like neighbours, and to about 0.03 electron. In our tests an imbalance of under 0.2 electron followed the gradient poorly.", "Where the asymmetry is near 1, Vzz's sign and axis say little."]}, "run_times": {"this_property": ["r²SCAN+U+rVV10 single point with electric field gradients (32 atoms, 48 k-points, spin-polarised): 1.7 min on 16 vCPUs (Intel Xeon).", "r²SCAN+U+rVV10 single point (32 atoms, 48 k-points, spin-polarised): 1.7 min on 16 vCPUs (Intel Xeon).", "Together these used 55 vCPU-minutes."]}}